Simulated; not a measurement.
{"formula": "CeSiO4", "space_group": "I4_1/amd", "property": "point defect", "of": {"defect": "interstitial O"}, "method": {"name": "DD-RSH-CAM supercell at one k-point, with the atoms held where r²SCAN left them after a search in PBEsol, and corrected for its size", "program": "VASP 6.6.1, with our DFT code for the band gap and the permittivities, and pydefect 0.10.1 for the correction"}, "notes": ["Charges from +2 to −2 were calculated, in a supercell of 72 atoms whose images lie 9.9 Å apart. There, at one mean-value k-point, away from Γ, VASP relaxed 16 defect structures with PBEsol, and then, with r²SCAN, the best at each charge that the defect held. A relaxation stops, often at its first step in the second functional, once it is predicted to gain under 4 meV more in the first or 8 meV in the second, and that gain is counted. One that runs out of steps may have up to 50 meV left. The size correction (after Kumagai and Oba) uses a static permittivity of 16 to 22 by axis.", "Each charge's spin was chosen at a k-point that splits degenerate levels, and in PBEsol unless another came close there, so a higher one may be the true one. Only its likeliest places were calculated, so a lower one may have been missed. Only the nearest neighbours are listed, so longer bonds may be left out.", "The remaining notes are on the crystal's structure and ground state.", "The gap in r²SCAN is typically 20 to 30% too narrow, by our tests."], "caution": "Some of these results are doubtful; see the notes after them.", "values": {"host_band_gap_eV": 5.43, "stable_charges": [2, 1, 0, -2], "further_charges_may_be_stable": true, "transition_levels": [{"charges": "+2/+1", "above_valence_band_eV": 1.17, "below_conduction_band_eV": 4.26}, {"charges": "+1/0", "above_valence_band_eV": 1.81, "below_conduction_band_eV": 3.62}, {"charges": "0/-2", "above_valence_band_eV": 4.07, "below_conduction_band_eV": 1.36}]}, "structure": {"origin_choice": 2, "cell": {"a": 6.996, "c": 6.234}, "sites": [["Ce", "4a", 0, 0.75, 0.125], ["Si", "4b", 0, 0.25, 0.375], ["O", "16h", 0, 0.0712, 0.2066]], "relaxed_in": "r²SCAN", "starting_structure": "a measured one from the Crystallography Open Database"}, "ground_state": {"method": "r²SCAN", "program": "our DFT code", "energy_above_hull_meV_per_atom": 22, "magnetic_order": "none"}, "notes_on_the_results": {"notes": ["VASP then ran DD-RSH-CAM on five of the defect's structures and on the perfect cell, with the atoms held. Those are the states that were stable in r²SCAN or might become so, and the hybrid hasn't tested any other charge. The valence-band top is the perfect cell's highest level, moved by r²SCAN's step from its k-point to the true top, and the gap of 5.4 eV is DD-RSH-CAM's by our DFT code. DD-RSH-CAM's share of exact exchange falls from 100% at short range to 19% at long range, which is the inverse of the crystal's electronic permittivity, and is half way between at 0.3 Å. Where a band edge is made of f levels, DD-RSH-CAM's gap can be far too wide. In our tests of CeO₂ and ThO₂, whose f shells are empty, it is 5.0 and 7.3 eV, where HSE06 gives 3.6 and 6.1.", "As the Fermi level rises through the gap, the defect's charge goes from +2 to +1, then 0, then −2. (+2/+1) lies 1.17 eV above the valence-band top and 4.26 eV below the conduction-band bottom. (+1/0) lies 1.81 eV above the valence-band top and 3.62 eV below the conduction-band bottom. (0/−2) lies 4.07 eV above the valence-band top and 1.36 eV below the conduction-band bottom. It takes more than one electron at once, but there the charge −1 lies 0.03 eV higher, so near that a negative U isn't shown.", "Counting from the valence-band top, the study from r²SCAN's energies, in HSE06's gap of 3.2 eV, has (+2/+1) at 0.49 eV; (+1/0) at 1.02 eV; (0/−2) at 2.84 eV. That puts (+2/+1) 2.69 eV, (+1/0) 2.16 eV and (0/−2) 0.34 eV below HSE06's conduction-band bottom.", "At a charge of −2, it has 2 Si at 1.78 to 1.82 Å and 1 Ce at 2.47 Å. At a charge of 0, it has 1 O at 1.50 Å. At a charge of +1, with one unpaired electron and 64% of the atoms' spin on one O, it has 1 O at 1.39 Å. At a charge of +2, it has 2 O at 1.48 to 1.51 Å.", "At a charge of +1, DD-RSH-CAM leaves a force of 2.1 eV/Å, net of any in the perfect cell, on an atom, so that state might gain up to some tenths of an eV by relaxing.", "Much of the conduction-band bottom lies on Ce, whose 4f levels r²SCAN misplaces, so the defect's levels are less sure than usual. Not every starting structure settled in the search for a distortion that traps a hole at a charge of −2, so a lower state at a charge of −1 may have been missed.", "In the study in r²SCAN, the last electron at a charge of −2 is bound hardly more deeply, if at all, than one that traps itself in the perfect crystal, which gains 0.44 eV with its self-interaction avoided. So it may belong or pass to the host, and that charge may not be stable."], "on_the_method": {"known_error": "This sort of defect wasn't checked systematically, but donors' levels deeper than 0.1 eV were 0.4 eV from measured ones on average, and anion vacancies' 0.2 eV."}}, "run_times": {"this_property": ["Our DFT code, r²SCAN DFPT permittivity and Born charges with their ground state (12 atoms, 5×5×5 k-mesh, 6×6×6 k-mesh for the field's response in a reduced basis, 12×12×12 k-mesh for the sum of the electric susceptibility): 90 s on 16 vCPUs (AMD EPYC).", "Our DFT code, RPA@r²SCAN dielectric matrix at one q-point with its ground state (12 atoms, 4 k-points, 636 empty bands, 150 eV screening cutoff): 15 s on 16 vCPUs (Intel Xeon).", "Our DFT code, DD-RSH-CAM single point (12 atoms, 4×4×4 k-mesh): 22 s on 16 vCPUs (Intel Xeon).", "Our DFT code, DD-RSH-CAM's screened stand-in single point with band energies (12 atoms, 4×4×4 k-mesh, bands at 3 k-points): 37 s on 16 vCPUs (Intel Xeon).", "Our DFT code, r²SCAN single point (12 atoms, 4×4×4 k-mesh): 7 s on 4 vCPUs (Intel Xeon 6975P-C).", "Our DFT code, HSE06 single point with band energies (12 atoms, 4×4×4 k-mesh, bands at 3 k-points): 31 s on 16 vCPUs (Intel Xeon).", "Our DFT code, r²SCAN single point with band energies (12 atoms, 5×5×5 k-mesh, bands at 4 k-points): 8 s on 4 vCPUs (Intel Xeon).", "Our DFT code, r²SCAN DFPT Γ-point phonons, permittivity and Born charges with their ground state (12 atoms, 5×5×5 k-mesh, 6×6×6 k-mesh for the field's response in a reduced basis, 12×12×12 k-mesh for the sum of the electric susceptibility): 4.5 min on 16 vCPUs (Intel Xeon).", "pydefect, finite-size charge corrections, 26 runs: 1 to 3 s each on 4 vCPUs (AMD EPYC), summing to 62 s.", "Its runs, timed or not, include those on the perfect crystal, and the semilocal search for the defect's structures."]}}